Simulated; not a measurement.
{"material": "amorphous Sc₀.₇Zn₀.₃O₁.₃₅ on monolayer WS₂", "family": "amorphous insulators on monolayer channels", "design": {"channel": "WS2", "host": "Sc", "guest": "Zn", "share": 0.3, "nitrogen": 0}, "what": "one periodic stack of amorphous Sc₀.₇Zn₀.₃O₁.₃₅ and monolayer WS₂, with two interfaces", "formula": "Sc38W12Zn16H8O77S24", "method": "A stack is periodic, with one perfect trigonal prismatic sheet of 12 formula units between the two faces of a film of the insulator. The film was melted and quenched alone by the learned potential PET-MAD, with every mass set to 25 u, and four hydrogens on each face, which extra anions balance (two H₂O in an oxide). Restraints kept it within 21 Å, the anions apart, and each hydrogen on an anion near its face. That potential, with D3's dispersion, laid the sheet on the film and set the stack's height. Then r²SCAN+rVV10 relaxed its atoms for up to about eight steps at Γ, and r²SCAN at one other k-point lined up the sheet and the film's middle by the potentials at their atoms. The insulator's edges are medians over 6 cells of the glass alone, which PET-MAD quenched and r²SCAN relaxed. They are from PBE0 with 1/ε∞ of exact exchange, in one snapshot of PET-MAD's zero-point and 300 K vibrations. The sheet is cut from the 2H crystal, as r²SCAN+rVV10 relaxes that. Its edges are the free sheet's in HSE06, each moved as spin–orbit coupling moves r²SCAN's. The code is our DFT code, but for the crystal, the spin–orbit shifts and the glass's ε∞, which are VASP's.", "check_against_measurements": {"summary": "This method failed its check, against 20 barriers for holes by photoemission on MoS₂ and WS₂ of one or more layers. A change of insulator was 1.31 eV off (root mean square), where 0.5 was allowed and predicting no change gives 1.28. The values were 1.0 eV off, and the worst, one each of TiO₂ and ZnO, 2.5 eV. Three changes of channel on silica were 0.95 eV off, against 0.57. Six conduction edges by internal photoemission were from 0.4 eV too low to 1.4 eV too high. These figures are from before hydrogen was tethered to the anions in the melt. The channel's gap, which the barrier for electrons subtracts, is unchecked, as are the density, the permittivity and the bonds.", "properties": {}}, "caveats": ["The barriers rest on the dipoles of the film's faces, which the potential and the assumed amount of hydrogen set, and the standard errors leave that out. The potential feels no long-range field, and nothing keeps a film unpolarised. So a stack's barriers are for the film's middle, between faces whose own can differ by 2 eV. An insulator that is grown on a sheet may meet it quite differently, and its screening of the sheet's gap isn't included.", "A stack has a gap if r²SCAN gives it over 0.3 eV at its one k-point. The others are averaged in, and the mean is unsound if they are the majority.", "By our own rule, a cell is partly crystallised if its cations' strongest Bragg peak is over half a perfect crystal's. Glassy ones have 0.15 to 0.4 of it, and some lie between.", "The hybrid's gaps of these glasses can miss those of real films by about 2 eV either way. Silica's is 9.9 eV against a measured 8.9 (Afanas'ev and Stesmans, 2000).", "The quick quench leaves defects in some films, such as molecules of water, or silicon with under four anions."], "this_stack": {"electron_barrier_ev": 1.821, "hole_barrier_ev": 1.314, "r2scan_gap_at_one_k_point_ev": 2.045}, "mean_of_all_stacks": {"electron_barrier_ev": 2.009, "hole_barrier_ev": 1.124, "percent_with_a_gap": 100.0}, "partly_crystallised": false, "strongest_bragg_peak_of_the_cations": 0.257, "closest_pair_across_without_hydrogen": {"atoms": "S–Zn", "angstrom": 2.49}, "hydrogens_on_no_anion": 0, "quench_ps": 14.1, "structure_from_learned_potential": {"lattice_angstrom": [[10.97, 0.0, 0.0], [-5.485, 9.5, 0.0], [0.0, 0.0, 24.112]], "sites_fractional": [["W", 0.1879, 0.6836, 0.0528], ["S", 0.8571, 0.3507, 0.9902], ["S", 0.8554, 0.3514, 0.1179], ["W", 0.3547, 0.0182, 0.0533], ["S", 0.0218, 0.6846, 0.988], ["S", 0.0225, 0.6848, 0.1181], ["W", 0.1885, 0.1845, 0.053], ["S", 0.8551, 0.8512, 0.9882], ["S", 0.856, 0.8517, 0.1184], ["W", 0.3541, 0.517, 0.0534], ["S", 0.0218, 0.1837, 0.988], ["S", 0.0222, 0.1844, 0.118], ["W", 0.5223, 0.854, 0.0535], ["S", 0.1892, 0.5179, 0.9881], ["S", 0.1873, 0.517, 0.1175], ["W", 0.5224, 0.3516, 0.0527], ["S", 0.1889, 0.0179, 0.9884], ["S", 0.1889, 0.0187, 0.1182], ["W", 0.6918, 0.6855, 0.0536], ["S", 0.3558, 0.3522, 0.988], ["S", 0.3555, 0.3511, 0.1175], ["W", 0.8551, 0.0176, 0.0532], ["S", 0.5238, 0.686, 0.9901], ["S", 0.5237, 0.6875, 0.1163], ["W", 0.6877, 0.1833, 0.0535], ["S", 0.3554, 0.8515, 0.9883], ["S", 0.3526, 0.8507, 0.1177], ["W", 0.856, 0.5188, 0.0532], ["S", 0.5214, 0.1837, 0.9886], ["S", 0.5222, 0.1854, 0.1176], ["W", 0.022, 0.8517, 0.0532], ["S", 0.6896, 0.5193, 0.9884], ["S", 0.6896, 0.5174, 0.1176], ["W", 0.0233, 0.3503, 0.0532], ["S", 0.6882, 0.0181, 0.9884], ["S", 0.6887, 0.0186, 0.1184], ["O", 0.314, 0.7484, 0.7191], ["Sc", 0.9858, 0.455, 0.4101], ["O", 0.3093, 0.3249, 0.7751], ["O", 0.4789, 0.3212, 0.6746], ["Sc", 0.7436, 0.5202, 0.8425], ["O", 0.8063, 0.2285, 0.8008], ["Sc", 0.3173, 0.7033, 0.8039], ["Sc", 0.1535, 0.323, 0.7325], ["O", 0.0973, 0.6833, 0.4027], ["O", 0.3743, 0.0296, 0.6807], ["Sc", 0.2639, 0.7852, 0.2426], ["Sc", 0.1558, 0.9001, 0.6746], ["Sc", 0.8084, 0.8625, 0.3248], ["Sc", 0.157, 0.1545, 0.4855], ["O", 0.9413, 0.2253, 0.6075], ["O", 0.9484, 0.1418, 0.735], ["Zn", 0.9635, 0.6888, 0.6056], ["Sc", 0.8006, 0.8543, 0.5288], ["Sc", 0.6664, 0.0663, 0.4382], ["O", 0.9861, 0.8435, 0.3789], ["Sc", 0.5469, 0.9095, 0.3221], ["Sc", 0.7435, 0.0322, 0.7765], ["O", 0.5971, 0.127, 0.3261], ["O", 0.7207, 0.1814, 0.5176], ["O", 0.4872, 0.8737, 0.4111], ["Sc", 0.169, 0.3828, 0.6057], ["O", 0.7645, 0.9517, 0.8542], ["O", 0.4767, 0.9368, 0.2428], ["O", 0.8273, 0.249, 0.4019], ["O", 0.1495, 0.4666, 0.3718], ["O", 0.1829, 0.0088, 0.6012], ["O", 0.756, 0.8573, 0.7473], ["Sc", 0.0089, 0.7043, 0.3183], ["Sc", 0.514, 0.4486, 0.7514], ["Sc", 0.6752, 0.3105, 0.3737], ["O", 0.7269, 0.9677, 0.3741], ["O", 0.5454, 0.5344, 0.2198], ["Zn", 0.0215, 0.7582, 0.8125], ["O", 0.4882, 0.9186, 0.5787], ["O", 0.6503, 0.3833, 0.7733], ["O", 0.3393, 0.7435, 0.324], ["Sc", 0.763, 0.5776, 0.5195], ["O", 0.9648, 0.9056, 0.6667], ["Zn", 0.3524, 0.469, 0.8326], ["O", 0.9911, 0.0198, 0.529], ["Sc", 0.7435, 0.7844, 0.6652], ["O", 0.769, 0.4219, 0.5654], ["Zn", 0.6892, 0.0245, 0.5638], ["O", 0.7413, 0.3448, 0.6731], ["O", 0.3083, 0.56, 0.5575], ["O", 0.6446, 0.688, 0.3772], ["O", 0.2416, 0.2869, 0.5533], ["O", 0.5461, 0.1678, 0.437], ["O", 0.3797, 0.5813, 0.4378], ["O", 0.0887, 0.1963, 0.4152], ["O", 0.1152, 0.9292, 0.7599], ["Sc", 0.3385, 0.2129, 0.6117], ["Sc", 0.5824, 0.7612, 0.4377], ["Sc", 0.4095, 0.4736, 0.511], ["Sc", 0.2818, 0.3798, 0.3876], ["O", 0.5386, 0.4225, 0.5575], ["Zn", 0.9679, 0.9733, 0.7443], ["O", 0.2697, 0.7925, 0.4898], ["O", 0.3611, 0.4691, 0.3143], ["O", 0.2174, 0.0097, 0.4712], ["O", 0.8391, 0.7411, 0.467], ["O", 0.2131, 0.7944, 0.8301], ["O", 0.786, 0.9401, 0.6027], ["Sc", 0.6558, 0.4549, 0.63], ["O", 0.0005, 0.6854, 0.5289], ["Sc", 0.2927, 0.7055, 0.4098], ["Sc", 0.8507, 0.2381, 0.6822], ["Sc", 0.7675, 0.6055, 0.3926], ["O", 0.0331, 0.4506, 0.492], ["O", 0.4162, 0.6535, 0.8704], ["O", 0.963, 0.059, 0.3106], ["Sc", 0.0092, 0.0614, 0.6119], ["Sc", 0.6559, 0.7429, 0.8207], ["Sc", 0.5956, 0.2759, 0.512], ["O", 0.289, 0.1679, 0.3522], ["O", 0.1716, 0.2253, 0.657], ["Zn", 0.3005, 0.078, 0.2865], ["O", 0.0074, 0.4092, 0.7145], ["O", 0.0893, 0.6098, 0.2713], ["Zn", 0.9785, 0.4113, 0.7983], ["Sc", 0.0634, 0.809, 0.4549], ["Zn", 0.3686, 0.1462, 0.419], ["O", 0.2534, 0.487, 0.6748], ["Zn", 0.2922, 0.9751, 0.7955], ["O", 0.5873, 0.676, 0.5157], ["O", 0.5941, 0.4266, 0.3506], ["O", 0.7023, 0.35, 0.8905], ["O", 0.9232, 0.5539, 0.7982], ["O", 0.547, 0.7638, 0.6483], ["O", 0.6455, 0.0663, 0.701], ["O", 0.0553, 0.4946, 0.6031], ["Sc", 0.2282, 0.5421, 0.2925], ["O", 0.318, 0.637, 0.2202], ["O", 0.3595, 0.3177, 0.4539], ["O", 0.7817, 0.6828, 0.5935], ["O", 0.5669, 0.5227, 0.838], ["O", 0.4618, 0.1752, 0.2424], ["O", 0.4427, 0.1454, 0.5609], ["Zn", 0.642, 0.2272, 0.8282], ["Sc", 0.5498, 0.1961, 0.7155], ["O", 0.2262, 0.7832, 0.6145], ["O", 0.6866, 0.5849, 0.6962], ["Sc", 0.1362, 0.5979, 0.6756], ["O", 0.4723, 0.1166, 0.7912], ["Zn", 0.9175, 0.1519, 0.3683], ["Sc", 0.5736, 0.5622, 0.3038], ["O", 0.8376, 0.7314, 0.8373], ["O", 0.4815, 0.6207, 0.7681], ["O", 0.6273, 0.7972, 0.2788], ["Sc", 0.1608, 0.6267, 0.5383], ["O", 0.7031, 0.9388, 0.4877], ["O", 0.1808, 0.4824, 0.8021], ["O", 0.0007, 0.6742, 0.6817], ["O", 0.1713, 0.885, 0.2783], ["Zn", 0.8313, 0.5207, 0.7248], ["Zn", 0.5118, 0.7011, 0.2162], ["O", 0.711, 0.4484, 0.4543], ["O", 0.8118, 0.681, 0.3036], ["Zn", 0.4216, 0.6391, 0.6995], ["Zn", 0.4847, 0.7341, 0.5706], ["Sc", 0.3095, 0.9421, 0.5512], ["Sc", 0.4561, 0.9031, 0.6634], ["O", 0.8634, 0.4976, 0.3604], ["Sc", 0.8952, 0.344, 0.5517], ["Zn", 0.0916, 0.0427, 0.3603], ["O", 0.5357, 0.882, 0.8064], ["H", 0.4616, 0.4562, 0.2046], ["H", 0.5031, 0.0299, 0.229], ["H", 0.5551, 0.1466, 0.2933], ["H", 0.5008, 0.2755, 0.241], ["H", 0.3964, 0.6515, 0.9093], ["H", 0.8492, 0.9787, 0.8748], ["H", 0.7644, 0.3354, 0.9145], ["H", 0.5418, 0.9132, 0.8443]]}, "structure_after_r2scan": {"lattice_angstrom": [[10.97, 0.0, 0.0], [-5.485, 9.5, 0.0], [0.0, 0.0, 24.112]], "sites_fractional": [["W", 0.2101, 0.6875, 0.0513], ["S", 0.8792, 0.3556, 0.9881], ["S", 0.8784, 0.3552, 0.117], ["W", 0.377, 0.0227, 0.0518], ["S", 0.0435, 0.6889, 0.9867], ["S", 0.0453, 0.6891, 0.1174], ["W", 0.2104, 0.1881, 0.0515], ["S", 0.8773, 0.8552, 0.9873], ["S", 0.8792, 0.8569, 0.118], ["W", 0.3766, 0.5219, 0.052], ["S", 0.0433, 0.1868, 0.9864], ["S", 0.0444, 0.1884, 0.117], ["W", 0.5442, 0.8579, 0.052], ["S", 0.2107, 0.5213, 0.9862], ["S", 0.2086, 0.5197, 0.1162], ["W", 0.5449, 0.3558, 0.0518], ["S", 0.2104, 0.0217, 0.9865], ["S", 0.2112, 0.0227, 0.1173], ["W", 0.7129, 0.6897, 0.0533], ["S", 0.3778, 0.356, 0.9865], ["S", 0.3765, 0.3543, 0.1163], ["W", 0.8769, 0.0217, 0.0522], ["S", 0.547, 0.6906, 0.9884], ["S", 0.5439, 0.692, 0.1164], ["W", 0.7101, 0.1886, 0.052], ["S", 0.3773, 0.8559, 0.9864], ["S", 0.3746, 0.855, 0.1165], ["W", 0.8778, 0.5227, 0.0522], ["S", 0.543, 0.1881, 0.9868], ["S", 0.5445, 0.189, 0.1169], ["W", 0.0446, 0.8559, 0.0522], ["S", 0.7117, 0.5246, 0.9875], ["S", 0.7115, 0.5211, 0.1176], ["W", 0.045, 0.3543, 0.0515], ["S", 0.7107, 0.0229, 0.9868], ["S", 0.7107, 0.0232, 0.1174], ["O", 0.309, 0.741, 0.7226], ["Sc", 0.9806, 0.4577, 0.4104], ["O", 0.3046, 0.3215, 0.7752], ["O", 0.4739, 0.3145, 0.6755], ["Sc", 0.7456, 0.5206, 0.8416], ["O", 0.8045, 0.2251, 0.8045], ["Sc", 0.3108, 0.7016, 0.806], ["Sc", 0.1476, 0.3194, 0.7327], ["O", 0.0925, 0.6904, 0.4055], ["O", 0.3683, 0.0226, 0.6863], ["Sc", 0.2583, 0.7927, 0.2475], ["Sc", 0.1517, 0.8972, 0.6755], ["Sc", 0.8041, 0.8653, 0.3254], ["Sc", 0.1488, 0.1494, 0.4839], ["O", 0.9334, 0.2239, 0.6066], ["O", 0.9421, 0.1378, 0.7353], ["Zn", 0.9523, 0.6935, 0.6023], ["Sc", 0.7951, 0.8491, 0.5302], ["Sc", 0.6633, 0.0631, 0.4377], ["O", 0.9671, 0.845, 0.3809], ["Sc", 0.5428, 0.9136, 0.3213], ["Sc", 0.7384, 0.0297, 0.778], ["O", 0.5895, 0.1315, 0.3244], ["O", 0.7175, 0.1811, 0.5173], ["O", 0.4864, 0.8733, 0.4084], ["Sc", 0.1562, 0.3783, 0.607], ["O", 0.7577, 0.9432, 0.8555], ["O", 0.4722, 0.9407, 0.2416], ["O", 0.8217, 0.2527, 0.4016], ["O", 0.1433, 0.4687, 0.371], ["O", 0.1816, 0.0107, 0.6042], ["O", 0.7513, 0.8548, 0.7477], ["Sc", 0.9991, 0.7058, 0.3207], ["Sc", 0.5107, 0.4425, 0.7522], ["Sc", 0.667, 0.3113, 0.3745], ["O", 0.7259, 0.9775, 0.3715], ["O", 0.5424, 0.5392, 0.2189], ["Zn", 0.0198, 0.7591, 0.8131], ["O", 0.4885, 0.9209, 0.5799], ["O", 0.6534, 0.3816, 0.7725], ["O", 0.3324, 0.7494, 0.3234], ["Sc", 0.7008, 0.5582, 0.5204], ["O", 0.9583, 0.902, 0.6662], ["Zn", 0.3498, 0.4679, 0.8309], ["O", 0.9882, 0.0036, 0.5274], ["Sc", 0.7364, 0.7812, 0.6661], ["O", 0.7567, 0.4289, 0.5614], ["Zn", 0.6866, 0.0235, 0.564], ["O", 0.737, 0.3397, 0.6703], ["O", 0.2997, 0.5554, 0.5598], ["O", 0.6403, 0.6919, 0.3788], ["O", 0.2202, 0.2785, 0.5519], ["O", 0.5386, 0.1595, 0.4356], ["O", 0.3668, 0.5747, 0.4384], ["O", 0.0796, 0.1968, 0.4146], ["O", 0.1105, 0.9268, 0.7601], ["Sc", 0.3357, 0.2174, 0.61], ["Sc", 0.5671, 0.7529, 0.4395], ["Sc", 0.3861, 0.4643, 0.5113], ["Sc", 0.2751, 0.3798, 0.3867], ["O", 0.511, 0.4102, 0.5625], ["Zn", 0.9628, 0.9696, 0.7437], ["O", 0.2945, 0.7865, 0.4915], ["O", 0.3578, 0.4768, 0.3145], ["O", 0.2144, 0.0077, 0.4678], ["O", 0.8308, 0.7221, 0.4723], ["O", 0.211, 0.7973, 0.8321], ["O", 0.7838, 0.9388, 0.6024], ["Sc", 0.65, 0.4493, 0.6325], ["O", 0.06, 0.748, 0.5366], ["Sc", 0.2878, 0.7105, 0.4112], ["Sc", 0.8447, 0.231, 0.682], ["Sc", 0.756, 0.6031, 0.3957], ["O", 0.0184, 0.4603, 0.4929], ["O", 0.4135, 0.648, 0.8712], ["O", 0.9601, 0.0612, 0.3089], ["Sc", 0.0081, 0.0578, 0.6109], ["Sc", 0.6517, 0.7379, 0.8203], ["Sc", 0.585, 0.2623, 0.5107], ["O", 0.2821, 0.1726, 0.352], ["O", 0.1652, 0.2244, 0.6567], ["Zn", 0.2967, 0.0869, 0.2858], ["O", 0.9998, 0.4039, 0.7145], ["O", 0.0824, 0.615, 0.2736], ["Zn", 0.9749, 0.4086, 0.7982], ["Sc", 0.049, 0.8124, 0.4564], ["Zn", 0.3637, 0.1461, 0.4178], ["O", 0.245, 0.4842, 0.6755], ["Zn", 0.2898, 0.9767, 0.7956], ["O", 0.5759, 0.6626, 0.5158], ["O", 0.5872, 0.4272, 0.3492], ["O", 0.7149, 0.3553, 0.8919], ["O", 0.9256, 0.5558, 0.7971], ["O", 0.5407, 0.7586, 0.6486], ["O", 0.6425, 0.0641, 0.7039], ["O", 0.0479, 0.496, 0.6031], ["Sc", 0.223, 0.5467, 0.2929], ["O", 0.3103, 0.6437, 0.2195], ["O", 0.3483, 0.3134, 0.4537], ["O", 0.7705, 0.6783, 0.5922], ["O", 0.5659, 0.5173, 0.8382], ["O", 0.4477, 0.1771, 0.237], ["O", 0.4287, 0.1373, 0.5584], ["Zn", 0.6406, 0.2289, 0.8296], ["Sc", 0.5457, 0.1897, 0.7169], ["O", 0.2385, 0.785, 0.6213], ["O", 0.683, 0.5815, 0.6966], ["Sc", 0.1314, 0.5978, 0.6767], ["O", 0.4697, 0.1203, 0.7942], ["Zn", 0.9132, 0.1571, 0.3661], ["Sc", 0.5718, 0.5671, 0.3038], ["O", 0.8354, 0.7301, 0.8377], ["O", 0.48, 0.6145, 0.7679], ["O", 0.6191, 0.7963, 0.2799], ["Sc", 0.16, 0.6277, 0.539], ["O", 0.6942, 0.9303, 0.4875], ["O", 0.1774, 0.481, 0.8024], ["O", 0.993, 0.6715, 0.6786], ["O", 0.1651, 0.8914, 0.283], ["Zn", 0.8315, 0.519, 0.7239], ["Zn", 0.5017, 0.7014, 0.2175], ["O", 0.6772, 0.4373, 0.454], ["O", 0.8037, 0.6817, 0.3032], ["Zn", 0.4149, 0.6345, 0.7006], ["Zn", 0.4746, 0.7333, 0.5712], ["Sc", 0.2937, 0.9301, 0.5516], ["Sc", 0.4453, 0.8953, 0.6639], ["O", 0.8564, 0.5029, 0.3639], ["Sc", 0.8853, 0.3507, 0.554], ["Zn", 0.0855, 0.0434, 0.3601], ["O", 0.5301, 0.8763, 0.807], ["H", 0.4595, 0.454, 0.2072], ["H", 0.4972, 0.0337, 0.228], ["H", 0.5525, 0.1516, 0.2907], ["H", 0.4929, 0.2783, 0.2366], ["H", 0.3872, 0.6392, 0.9096], ["H", 0.8457, 0.9655, 0.8726], ["H", 0.7899, 0.3439, 0.907], ["H", 0.5387, 0.9026, 0.8457]]}, "definitions": "The barrier for holes is the channel's valence edge less the insulator's, and that for electrons is the insulator's conduction edge less the channel's. By our own rule, the glass's valence edge passes over one filled level for every 20 anions, which in oxides usually puts it 0.2 to 0.7 eV under the highest, and with nitrogen can put it further. Its conduction edge passes over up to as many empty levels that are spread over fewer than ten atoms.", "run_times": ["r²SCAN and HSE06 on the channel in our DFT code, 2 runs (3 to 12 atoms): 22 to 28 s each on 16 vCPUs (AMD EPYC, Intel Xeon).", "melt, quench and vibrations of the glass with PET-MAD, 6 runs (115 atoms): 2,001 to 2,467 s each on 4 vCPUs (AMD EPYC).", "r²SCAN relaxation of the glass in our DFT code, 6 runs (115 atoms): 135 to 514 s each on 16 vCPUs (AMD EPYC, Intel Xeon).", "levels of the glass in our DFT code, once with HSE06 and twice with dielectric-dependent PBE0, 6 runs (115 atoms): 299 to 653 s each on 16 vCPUs (AMD EPYC, Intel Xeon).", "melt and quench of the film with PET-MAD, 16 runs (139 atoms): 829 to 2,137 s each on 4 vCPUs (AMD EPYC, Intel Xeon).", "relaxation of the sheet on the film with PET-MAD and D3, 16 runs (175 atoms): 298 to 746 s each on 4 vCPUs (AMD EPYC, Intel Xeon).", "r²SCAN+rVV10 relaxation of the stack in our DFT code, 16 runs (175 atoms): 51 to 235 s each on 16 vCPUs (AMD EPYC, Intel Xeon)."]}